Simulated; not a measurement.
{"formula": "LaAgIn2", "space_group": "Cmcm", "property": "plasma frequency and Fermi velocity", "method": {"name": "r²SCAN", "program": "The DFT code and BoltzTraP2 26.3.1", "known_error": "In our tests on 28 metals, its plasma frequencies missed the measured ones by 13% in the median and were mostly too high, most of all in the magnets Fe and FeSn, at 1.7 and 2.6 times the measured."}, "notes": ["BoltzTraP2 interpolated the bands from 1206 irreducible k-points. The sums over the Fermi surface are at 300 K, without spin–orbit coupling. The plasma frequency is Drude's, unscreened. All electrons are taken to have one mean free path λ, which isn't calculated. Correlations that make electrons heavier are left out."], "caution": "The crystal's structure or ground state is in some doubt; see the notes after the results.", "structure": {"cell": {"a": 4.298, "b": 20.859, "c": 4.673}, "sites": [["La", "4c", 0, 0.107, 0.25], ["Ag", "4c", 0, 0.334, 0.25], ["In", "4c", 0, 0.4639, 0.25], ["In", "4c", 0, 0.7458, 0.25]], "relaxed_in": "r²SCAN", "starting_structure": "a calculated one from the Alexandria database"}, "values": {"plasma_frequency_eV": 4.27, "rms_fermi_velocity_1e5_m_per_s": 5.73, "resistivity_times_mean_free_path_1e-16_ohm_m2": 16.3, "lowest_plasma_frequency_eV": 2.64, "highest_plasma_frequency_eV": 5.41, "resistivity_times_mean_free_path_along_best_axis_1e-16_ohm_m2": 10.1, "resistivity_times_mean_free_path_along_worst_axis_1e-16_ohm_m2": 40.9}, "ground_state": {"method": "r²SCAN", "program": "dft", "energy_above_hull_meV_per_atom": 16, "magnetic_order": "none"}, "notes_on_the_results": {"notes": ["The plasma frequency is 5.41 eV along a, 4.30 along c and 2.64 along b, with a root mean square of 4.27. On their own k-mesh, these sums have 0.56 states per eV and atom at the Fermi level.", "The resistivity times λ is 10.1 × 10⁻¹⁶ Ω m² along a, 16.4 along c and 40.9 along b, with a harmonic mean of 16.3.", "The remaining notes are on the crystal's structure and ground state.", "Another structure of this formula, one from Alexandria in space group Cmcm too but with its atoms arranged differently, lies 10 meV per atom below the crystal."]}, "run_times": {"this_property": ["r²SCAN single point with band energies (8 atoms, 280 k-points, bands at 79 k-points): 37 s on 4 vCPUs (Intel Xeon).", "r²SCAN single point with band energies, 6 runs (8 atoms, 280 k-points): from 13 s (bands at 192 k-points) to 33 s (bands at 1,206 k-points) on 16 vCPUs (Intel Xeon), summing to 2.0 min.", "BoltzTraP2, band interpolation and Boltzmann transport, 4 runs (8 atoms, 6 bands): from 4 s (79 irreducible k-points) to 9 s (1,206 irreducible k-points) on 4 vCPUs (AMD EPYC), summing to 22 s.", "Together these used 37 vCPU-minutes."]}}